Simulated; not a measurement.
{"formula": "C13H12Br2N4OZn", "space_group": "P-1", "property": "Bader charges", "method": {"name": "r²SCAN+rVV10, with Bader's analysis of the density", "program": "our DFT code", "known_error": "In our tests on over 100 crystals, our DFT code's and VASP's mean charges of an element differed by 0.01 e in the median, and by about 0.3 e at most, in perchlorates, where our DFT code's match a calculation with all the electrons."}, "notes": ["Sites are numbered by element in the order of the structure's list, and are given only where an element's atoms differ by 0.05 e or more.", "A Bader charge is not an oxidation state: in a salt it's usually smaller, and in an alloy it also counts how the atoms share the space.", "Our own script averages the atoms' charges, and gives any maximum of the density on a bond between two like atoms of a non-metal or metalloid to those atoms."], "caution": "The crystal's structure or ground state is in some doubt; see the notes after the results.", "values": {"mean_charges_e": {"Zn": 1.17, "C": 0.31, "O": -1.24, "N": -1.08, "H": 0.14, "Br": -0.65}, "charges_of_unlike_sites_e": {"C1": -0.03, "C2": 0.03, "C3": 0.49, "C4": 0.56, "C5": -0.03, "C6": 1.43, "C7": 0.65, "C8": -0.03, "C9": -0.01, "C10": 0.45, "C11": -0.02, "C12": 0.03, "C13": 0.52, "N1": -1.33, "N2": -1.35, "N3": -0.74, "N4": -0.9, "H1": 0.06, "H2": 0.13, "H3": 0.02, "H4": 0.08, "H5": 0.17, "H6": 0.08, "H7": 0.08, "H8": 0.15, "H9": 0.09, "H10": 0.16, "H11": 0.11, "H12": 0.5}, "mean_basin_volumes_Å3": {"Zn": 11.8, "C": 9.5, "O": 17.9, "N": 13.1, "H": 5.8, "Br": 41.5}}, "structure": {"cell": {"a": 7.401, "b": 7.628, "c": 14.748, "alpha": 93.75, "beta": 103.06, "gamma": 115.43}, "sites": [["Zn", "2i", 0.2011, 0.2106, 0.2611], ["C", "2i", 0.1516, 0.3541, 0.6258], ["C", "2i", 0.2353, 0.5446, 0.9803], ["C", "2i", 0.2727, 0.6412, 0.9058], ["C", "2i", 0.2995, 0.1175, 0.4696], ["C", "2i", 0.2937, 0.6057, 0.4797], ["C", "2i", 0.3561, 0.4948, 0.1438], ["C", "2i", 0.3651, 0.5149, 0.64], ["C", "2i", 0.3699, 0.7197, 0.4147], ["C", "2i", 0.3927, 0.6063, 0.0653], ["C", "2i", 0.382, 0.1435, 0.0033], ["C", "2i", 0.4231, 0.139, 0.56], ["C", "2i", 0.4133, 0.2338, 0.9267], ["C", "2i", 0.4278, 0.6359, 0.569], ["O", "2i", 0.1785, 0.3539, 0.1361], ["N", "2i", 0.3711, 0.2253, 0.4068], ["N", "2i", 0.461, 0.7931, 0.916], ["N", "2i", 0.4718, 0.4448, 0.784], ["N", "2i", 0.4866, 0.4449, 0.2832], ["H", "2i", 0.0687, 0.4061, 0.6645], ["H", "2i", 0.0865, 0.4179, 0.9714], ["H", "2i", 0.0627, 0.3054, 0.5515], ["H", "2i", 0.1605, 0.2306, 0.6565], ["H", "2i", 0.1583, 0.6038, 0.8381], ["H", "2i", 0.1359, 0.0111, 0.4462], ["H", "2i", 0.1342, 0.491, 0.4597], ["H", "2i", 0.2361, 0.0225, 0.0045], ["H", "2i", 0.2701, 0.6983, 0.3444], ["H", "2i", 0.2881, 0.1838, 0.8618], ["H", "2i", 0.3577, 0.0483, 0.6091], ["H", "2i", 0.4912, 0.8634, 0.8601], ["Br", "2i", 0.1152, 0.8235, 0.7069], ["Br", "2i", 0.1892, 0.9096, 0.1878]], "relaxed_in": "r²SCAN+rVV10", "starting_structure": "a measured one from the Crystallography Open Database"}, "ground_state": {"method": "r²SCAN+rVV10", "program": "our DFT code", "energy_above_hull_meV_per_atom": 232, "magnetic_order": "none"}, "notes_on_the_results": {"notes": ["The remaining notes are on the crystal's structure and ground state.", "In our tests on crystals of molecules, so narrow a gap in r²SCAN+rVV10 was typically 25 to 40% narrower than HSE06's, which may itself be too narrow."]}, "run_times": {"this_property": ["Our DFT code, r²SCAN+rVV10 single point with Bader charges (66 atoms, 60 k-points): 53 s on 16 vCPUs (AMD EPYC)."]}}